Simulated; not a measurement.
{"material": "amorphous Hf₅₆Ba₄₄ oxide", "family": "amorphous high-κ oxides", "design": {"base": "Hf", "second": "Ba", "second_percent": 44, "third": null, "third_percent": 0, "fourth": null, "fourth_percent": 0, "nitrogen": 0}, "nominal_atomic_percent": {"Ba": 17.19, "Hf": 21.88, "O": 60.94}, "method": "One cell of this glass, which learned potentials quenched from the melt and DFT then relaxed. One cell's values scatter about the glass's. Springs kept the hot anions from pairing. So fast a quench leaves more disorder than a real glass has, and the composition may really crystallise or unmix. VASP then calculated the cells in r²SCAN+rVV10 at one k-point, without spin. A cell counts as relaxed if no force is over 0.15 eV/Å. A learned potential proposes how the ions follow a strain or a field, and directions in which it slides are pinned. That can leave one cell's modulus a fifth too high. The moduli are Voigt's averages, an upper bound. Neighbours are counted within 1.32 times the cation's usual distance to its three nearest anions, and their means are over the cations. The mean bond length averages each kind of bond's median. The formation energy is from the elements' crystals and molecules, whose runs had their own cutoff and k-meshes, with no correction. The electrons' responses are plain r²SCAN's. The spectrum is of independent electrons on a finer mesh, with the empty bands raised by HSE06's shift. Tauc's line is fitted where α is 30,000 to 200,000 per cm, and no gap is given where it ends well below the cells' lowest transitions. The index is at 633 nm, from ε∞ in a finite field, with that spectrum's dispersion.", "check_against_measurements": {"summary": "Against measurements on dense films and bulk glasses of oxides and oxynitrides, this method's mean error, and its root-mean-square error in a change, were: density 1% low and 5% (45 cases); Young's modulus 18% low and 21% (29 cases); index 1% high and 3% (34 cases); dielectric constant κ 3% low and 37% (76 cases); Tauc gap 13% low and 23% (31 cases, and 1 with no value). Over amorphous materials of all sorts, they were 1% high and 2% for 50 bond lengths, and 1% high and 13% for 53 coordination numbers. No formation energy or thermal conductivity was compared.", "properties": {"density": {"bar": "met", "least_change_taken_as_resolved": "12%"}, "Young's modulus": {"bar": "missed, with an error in a change of 21% (23% among films), against a bar of 11% and 64% for predicting no change", "least_change_taken_as_resolved": "26%"}, "refractive index": {"bar": "missed, with an error in a change of 4.1% among films, against a bar of 3.5% and 19% for predicting no change", "least_change_taken_as_resolved": "7%"}, "dielectric constant κ": {"bar": "missed, with an error in a change of 37% (45% among films), against a bar of 15% and 90% for predicting no change", "least_change_taken_as_resolved": "57%"}, "Tauc gap": {"bar": "missed, with an error in a change of 23%, against a bar of 9% and 39% for predicting no change", "least_change_taken_as_resolved": "26%"}, "mean bond length": {"bar": "missed, with an error in a change of 2.7% among films, against a bar of 2% and 22% for predicting no change", "least_change_taken_as_resolved": "4%"}, "mean coordination number": {"bar": "missed, with an error in a change of 13% (15% among films), against a bar of 10% and 69% for predicting no change", "least_change_taken_as_resolved": "17%"}}}, "atoms_in_the_cell": {"Ba": 17, "Hf": 22, "O": 61}, "density_g_per_cm3": 7.126, "youngs_modulus_gpa": 71.516, "mean_coordination": 6.154, "mean_bond_length_angstrom": 2.393, "formation_energy_ev_per_atom": -3.547, "static_dielectric_constant": 14.975, "refractive_index": 1.913, "tauc_gap_ev": 5.085, "bulk_modulus_gpa": 75.514, "shear_modulus_gpa": 26.642, "electronic_dielectric_constant": 3.558, "hse06_gap_between_levels_at_gamma_ev": 4.67, "failures": [], "structure_from_the_learned_potential": {"cubic_cell_side_angstrom": 11.91, "positions_angstrom": {"Ba": [[7.296, 10.762, 3.565], [1.052, 5.945, 5.334], [3.493, 8.9, 6.382], [11.612, 6.117, 0.642], [7.217, 7.109, 0.494], [10.3, 0.354, 9.598], [3.46, 3.14, 8.93], [11.213, 3.379, 8.046], [0.265, 10.371, 2.504], [10.186, 9.49, 6.702], [6.486, 0.495, 0.01], [6.376, 6.4, 3.914], [5.853, 6.422, 8.712], [1.903, 1.018, 0.03], [1.071, 9.156, 10.043], [0.723, 1.552, 4.425], [3.546, 3.296, 3.265]], "Hf": [[7.824, 3.211, 8.952], [1.396, 5.98, 8.931], [9.594, 6.734, 9.567], [6.131, 3.529, 6.197], [4.358, 9.561, 0.262], [1.572, 0.042, 7.885], [3.501, 6.352, 0.114], [4.336, 0.825, 6.193], [3.09, 7.995, 2.787], [9.82, 1.184, 2.17], [9.06, 1.673, 5.582], [5.368, 3.789, 0.202], [8.866, 5.632, 6.4], [3.65, 11.21, 2.994], [7.187, 11.786, 7.45], [7.223, 9.595, 9.777], [7.242, 3.09, 2.807], [8.875, 3.789, 0.02], [4.46, 10.917, 9.044], [9.704, 7.869, 3.398], [10.55, 4.299, 3.58], [10.002, 9.799, 0.128]], "O": [[8.568, 5.063, 8.555], [10.281, 2.18, 3.958], [2.306, 0.291, 6.024], [9.798, 7.044, 7.574], [2.317, 5.518, 10.629], [5.624, 2.444, 1.745], [3.38, 8.16, 11.102], [8.267, 3.354, 6.536], [1.544, 4.559, 7.661], [2.762, 9.658, 4.037], [5.189, 10.85, 1.801], [10.52, 8.42, 1.514], [2.629, 10.308, 8.399], [7.255, 4.511, 1.247], [10.321, 3.835, 1.521], [8.464, 11.666, 5.84], [8.601, 10.661, 10.91], [5.294, 11.031, 6.976], [7.872, 8.263, 2.719], [5.212, 5.673, 11.108], [11.723, 0.958, 1.87], [6.707, 5.554, 6.297], [3.699, 0.769, 8.234], [4.791, 0.043, 4.41], [8.42, 2.013, 1.021], [10.554, 4.773, 5.71], [6.375, 1.48, 6.317], [7.754, 7.654, 9.812], [6.259, 9.437, 11.586], [11.495, 5.896, 9.598], [0.688, 3.965, 3.857], [5.962, 3.705, 8.247], [2.727, 9.824, 1.534], [7.019, 3.269, 10.813], [8.509, 4.392, 3.782], [4.062, 4.839, 1.384], [8.193, 10.163, 8.095], [4.148, 2.852, 6.09], [11.899, 10.814, 8.156], [1.032, 1.469, 9.149], [4.081, 2.552, 11.305], [8.743, 7.109, 5.055], [10.773, 1.436, 6.488], [2.585, 0.839, 2.536], [9.567, 2.971, 10.201], [10.66, 9.325, 4.249], [5.917, 3.778, 4.162], [6.347, 11.596, 9.43], [10.924, 6.249, 3.212], [9.231, 5.692, 11.354], [8.272, 1.351, 8.311], [1.807, 7.502, 7.815], [11.627, 10.749, 11.629], [8.024, 1.372, 3.592], [2.005, 6.894, 1.581], [3.825, 11.107, 10.964], [3.516, 6.956, 4.402], [4.654, 7.769, 1.59], [9.431, 11.169, 1.805], [10.379, 8.349, 10.587], [5.378, 9.098, 8.876]]}}, "structure_relaxed_by_dft": {"cubic_cell_side_angstrom": 11.903, "positions_angstrom": {"Ba": [[7.302, 10.804, 3.495], [1.0, 6.007, 5.312], [3.495, 8.909, 6.358], [11.573, 6.132, 0.651], [7.243, 7.104, 0.51], [10.268, 0.313, 9.528], [3.441, 3.126, 8.914], [11.203, 3.375, 8.063], [0.268, 10.409, 2.517], [10.194, 9.45, 6.703], [6.419, 0.516, 11.889], [6.368, 6.435, 3.932], [5.804, 6.423, 8.731], [1.9, 0.99, 0.028], [1.046, 9.137, 10.043], [0.738, 1.584, 4.457], [3.512, 3.334, 3.278]], "Hf": [[7.815, 3.204, 8.929], [1.406, 5.996, 8.882], [9.59, 6.719, 9.587], [6.11, 3.535, 6.192], [4.37, 9.546, 0.257], [1.592, 0.023, 7.885], [3.51, 6.352, 0.08], [4.35, 0.808, 6.183], [3.068, 7.985, 2.753], [9.834, 1.29, 2.185], [9.027, 1.656, 5.629], [5.357, 3.785, 0.204], [8.845, 5.629, 6.415], [3.642, 11.189, 2.994], [7.189, 11.755, 7.431], [7.242, 9.588, 9.783], [7.213, 3.111, 2.811], [8.823, 3.741, 0.015], [4.477, 10.899, 9.034], [9.712, 7.868, 3.408], [10.517, 4.282, 3.621], [10.001, 9.842, 0.166]], "O": [[8.583, 5.045, 8.556], [10.281, 2.189, 4.016], [2.317, 0.252, 6.015], [9.814, 7.024, 7.594], [2.424, 5.495, 10.512], [5.59, 2.461, 1.765], [3.389, 8.162, 11.055], [8.234, 3.38, 6.52], [1.515, 4.567, 7.614], [2.735, 9.633, 4.025], [5.178, 10.846, 1.787], [10.506, 8.432, 1.531], [2.64, 10.282, 8.417], [7.226, 4.506, 1.237], [10.249, 3.695, 1.569], [8.457, 11.621, 5.813], [8.595, 10.671, 10.93], [5.302, 11.004, 6.976], [7.872, 8.287, 2.743], [5.259, 5.691, 11.141], [11.737, 1.01, 1.899], [6.692, 5.563, 6.31], [3.712, 0.752, 8.209], [4.808, 11.859, 4.427], [8.34, 1.986, 1.03], [10.531, 4.76, 5.715], [6.377, 1.474, 6.301], [7.751, 7.636, 9.806], [6.277, 9.418, 11.586], [11.52, 5.923, 9.632], [0.67, 3.996, 3.851], [5.947, 3.694, 8.243], [2.733, 9.813, 1.523], [7.01, 3.266, 10.797], [8.476, 4.439, 3.777], [3.979, 4.799, 1.328], [8.251, 10.188, 8.129], [4.136, 2.837, 6.082], [0.008, 10.782, 8.157], [1.053, 1.456, 9.153], [4.136, 2.504, 11.259], [8.764, 7.13, 5.085], [10.757, 1.426, 6.522], [2.586, 0.844, 2.571], [9.537, 2.919, 10.192], [10.751, 9.265, 4.267], [5.89, 3.812, 4.166], [6.367, 11.595, 9.409], [10.881, 6.226, 3.185], [9.229, 5.647, 11.352], [8.29, 1.37, 8.199], [1.778, 7.515, 7.743], [11.641, 10.763, 11.625], [8.025, 1.428, 3.629], [1.992, 6.897, 1.517], [3.869, 11.107, 10.962], [3.515, 6.941, 4.363], [4.645, 7.744, 1.562], [9.476, 11.224, 1.817], [10.347, 8.345, 10.623], [5.414, 9.089, 8.871]]}}, "run_times": ["melt and quench on the learned potential PET-MAD-S 1.6 (with VASP's single points, to correct its pressure), 6 runs (100 to 102 atoms): 8,774 to 12,911 s each on 4 vCPUs (AMD EPYC, Intel Xeon).", "r²SCAN+rVV10 relaxation in VASP, 6 runs (100 to 102 atoms): 360 to 2,028 s each on 16 vCPUs (AMD EPYC, Intel Xeon).", "r²SCAN response to a field in VASP, 4 runs (100 to 102 atoms): 1,138 to 2,937 s each on 16 vCPUs (AMD EPYC, Intel Xeon).", "r²SCAN+rVV10 force constants in VASP, 4 runs (100 to 102 atoms): 730 to 1,055 s each on 16 vCPUs (AMD EPYC, Intel Xeon).", "r²SCAN+rVV10 elastic constants in VASP, 6 runs (100 to 102 atoms): 1,299 to 3,896 s each on 16 vCPUs (AMD EPYC, Intel Xeon).", "HSE06 levels in VASP, 4 runs (100 to 102 atoms): 259 to 364 s each on 16 vCPUs (AMD EPYC, Intel Xeon).", "r²SCAN optical spectrum in VASP, 4 runs (100 to 102 atoms): 674 to 1,482 s each on 16 vCPUs (AMD EPYC, Intel Xeon)."]}